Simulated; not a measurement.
{"material": "amorphous SiO₂/largely crystalline HfO₂ with an oxide layer of 75% V and 25% Mg", "family": "dipole layers between amorphous silica and largely crystalline hafnia", "design": {"dopant": "Mg", "codopant": "V", "share": 75}, "added_cations_1e14_per_cm2": {"Mg": 1.81, "V": 5.44}, "method": "Learned potentials made this structure. NEP89 quenched the two films, and PET-MAD relaxed them, and then, with every mass set to 25 u, melted the middle of the stack at 5000 K, held it at 3200 K for 4.5 ps, cooled it to 1400 K in 9 ps and then to 100 K, and relaxed it. r²SCAN at 500 eV (PAW, Γ point, dipole correction) then relaxed it for up to 12 steps, towards 0.12 eV/Å. Atoms tagged 0 stayed where the potentials put them, and those tagged 2 moved as one body. The undoped stacks' and crystalline oxides' values were calculated beforehand in the DFT code, with the same PAW files. A threshold shift is the vacuum step of a blank, which is the same stack with a layer of HfO₂, less this stack's.", "check_against_measurements": "This method missed its check: for six elements, differences between mean shifts were 0.32 V off, where 0.25 was allowed and predicting no change gives 0.44. That supports a large change's direction, and not its size. The other quantities are unchecked. No measured shift was compared for V.", "limits": "There is no silicon channel, gate metal or fixed charge, and the layer was put at the interface by hand. The potentials have no explicit long-range electrostatics. PET-MAD's energies favour large dipoles more than r²SCAN's do, so it probably exaggerates differences between layers. The slab's free faces can set its gap. The melt's height is fixed by an assumed volume for each oxide, which the added thickness mostly repeats.", "note": "This is one small glass. Its step scatters from glass to glass by 0.6 to 1.2 V, depending on the layer, so only the mean of many is a prediction. A state's shares are as the DFT code divides it among the atoms, and another division would give other shares.", "zero_of_the_shifts": "The blank only adds HfO₂ to HfO₂, which should shift nothing, yet its vacuum step lies 0.26 ± 0.05 V from that of the stack with no layer, for an unknown cause. So the zero of these shifts is unsure by about that much, and those from the blank were mostly more negative than the measured ones. This layer's mean shift is negative from the blank and positive from the stack with no layer, so the calculation doesn't show which way it moves a threshold.", "threshold_shift_of_all_cells_V": {"mean": -0.154, "standard_error": 0.07, "cells": 122, "mean_from_the_stack_with_no_layer": 0.121}, "r2SCAN": {"vacuum_step_hafnia_less_silica_eV": -2.209, "slab_gap_eV": 1.486, "highest_filled_state_shares": {"O": 0.94, "Si": 0.02, "Hf": 0.03, "V": 0.0, "Mg": 0.0}, "lowest_empty_state_shares": {"O": 0.22, "Si": 0.0, "Hf": 0.03, "V": 0.75, "Mg": 0.0}, "threshold_shift_V": 1.21, "largest_force_left_eV_per_angstrom": 0.065, "dopants": {"Mg": {"effective_coordination_number": 4.33, "oxygen_bond_angstrom": 2.052, "share_of_its_oxygens_on_Si": 0.4, "share_of_its_oxygens_on_Hf": 0.2}, "V": {"effective_coordination_number": 4.03, "oxygen_bond_angstrom": 1.741, "share_of_its_oxygens_on_Si": 0.04, "share_of_its_oxygens_on_Hf": 0.67}}, "Si_O_Si_bridges": 48, "oxygens_on_one_Si": 2, "O_O_bonds": 0}, "structure_from_the_learned_potentials": {"cell_angstrom": [10.5, 10.5, 30.0], "elements": "O O Si Si Si Si O Si O O O Si O O O O O O O O Si Si Si Si O O O O O O O Si O O O O O O Si O Si O O O Si Si Si Si O O Si Si Si O O O Si O O O O O O Si Si Si O O O O O O Hf O O O Hf O Hf O O Hf Hf O Hf O O O O Hf O Hf Hf O O O O O O O O O O O O O O O O Hf O O Hf Hf O Hf O O O O Hf Hf Hf O Hf Hf Hf Hf O O O O O O Hf O O O O Hf Hf O O Hf O O V V O O V O V O O O V O O O O V O Mg Mg O O O O", "tags": "0100001111100111010100100100001000100110110110111110111110110001001100001121112222212221222111221122212121111112122221121212122112112221121121211111111111111111111111111", "positions_angstrom": [[1.488, 1.186, 7.164], [3.65, 1.511, 10.029], [5.208, 3.607, 6.508], [2.001, 6.512, 8.729], [0.108, 1.765, 7.859], [2.524, 10.424, 6.938], [10.127, 3.167, 11.448], [8.429, 1.367, 13.325], [3.238, 3.273, 11.875], [3.88, 0.592, 12.464], [7.343, 2.239, 12.424], [10.142, 4.735, 8.159], [2.964, 9.984, 8.457], [9.219, 8.094, 10.27], [4.628, 9.594, 10.465], [7.724, 10.442, 13.68], [0.076, 7.246, 5.365], [8.439, 8.038, 12.724], [6.92, 10.474, 6.377], [5.704, 9.009, 12.83], [5.449, 0.636, 6.711], [6.545, 5.991, 6.65], [4.105, 4.668, 11.727], [3.738, 6.014, 6.373], [5.057, 3.62, 8.125], [6.536, 3.688, 10.197], [7.717, 6.801, 5.894], [5.443, 2.107, 6.031], [2.614, 6.814, 5.541], [1.752, 9.341, 6.006], [2.144, 6.999, 10.302], [5.653, 4.68, 9.188], [9.348, 0.839, 7.349], [1.266, 7.563, 7.733], [7.403, 9.829, 11.117], [9.539, 5.99, 7.338], [3.376, 6.123, 7.958], [3.081, 8.584, 12.349], [9.436, 4.587, 11.071], [9.103, 8.836, 6.48], [4.358, 9.541, 12.071], [0.447, 1.989, 9.416], [10.342, 3.314, 7.378], [9.824, 0.979, 12.562], [6.864, 3.657, 11.786], [9.23, 7.217, 6.294], [3.078, 1.689, 11.524], [7.315, 9.26, 12.63], [4.497, 5.106, 10.211], [9.178, 4.572, 9.467], [10.463, 1.584, 10.964], [4.172, 0.146, 9.336], [2.243, 7.171, 12.008], [8.067, 4.697, 11.95], [10.098, 5.987, 11.566], [0.619, 8.287, 12.046], [9.699, 7.559, 11.72], [7.96, 9.428, 8.574], [1.514, 1.161, 11.612], [9.672, 0.236, 10.28], [6.523, 4.466, 6.082], [3.907, 4.44, 5.945], [3.986, 0.092, 6.191], [8.586, 9.57, 10.043], [1.427, 7.761, 6.116], [8.323, 10.082, 7.147], [5.517, 4.254, 12.59], [1.554, 6.512, 13.398], [5.176, 6.732, 6.183], [1.083, 5.178, 8.769], [6.45, 5.825, 8.301], [5.37, 0.556, 8.33], [7.371, 1.578, 20.518], [3.99, 8.982, 19.23], [7.436, 4.29, 22.813], [7.787, 0.166, 19.13], [6.033, 9.402, 18.9], [2.31, 3.006, 20.684], [7.437, 8.071, 24.192], [0.442, 6.824, 22.61], [3.937, 4.296, 22.822], [5.687, 5.407, 23.096], [3.935, 8.074, 24.198], [9.213, 5.685, 20.917], [5.687, 0.162, 23.105], [0.437, 4.295, 22.822], [9.186, 1.525, 24.585], [5.609, 0.472, 20.859], [2.186, 1.53, 24.592], [3.936, 2.826, 24.216], [5.687, 1.527, 24.582], [0.419, 7.049, 20.537], [7.493, 6.894, 20.496], [3.833, 3.478, 18.648], [2.187, 9.222, 24.629], [2.187, 3.974, 24.635], [5.686, 6.734, 14.879], [0.209, 0.401, 19.175], [9.183, 3.97, 24.634], [0.44, 9.549, 22.812], [3.929, 1.577, 22.629], [0.678, 7.407, 15.911], [2.185, 6.78, 24.576], [9.183, 8.327, 21.046], [7.435, 1.572, 22.627], [4.043, 0.041, 15.904], [8.935, 2.905, 20.321], [5.704, 5.685, 20.917], [2.087, 8.239, 20.661], [1.558, 5.725, 15.155], [0.526, 3.275, 18.994], [3.925, 6.825, 22.612], [0.432, 1.863, 20.479], [0.439, 8.072, 24.197], [5.689, 9.218, 24.624], [2.187, 0.168, 23.11], [7.437, 9.545, 22.806], [7.422, 5.433, 18.992], [3.84, 6.007, 19.164], [3.935, 9.549, 22.812], [2.022, 9.766, 19.249], [0.437, 2.825, 24.217], [5.467, 4.736, 19.068], [9.188, 6.775, 24.564], [3.92, 1.849, 20.292], [9.187, 5.406, 23.096], [2.186, 5.412, 23.101], [3.971, 7.39, 20.562], [5.728, 8.152, 17.27], [5.69, 3.972, 24.635], [5.866, 2.942, 20.058], [2.205, 0.494, 20.942], [5.685, 6.778, 24.563], [0.438, 1.577, 22.63], [7.437, 2.823, 24.213], [2.031, 5.696, 20.977], [9.197, 0.408, 21.059], [9.186, 9.215, 24.622], [2.199, 4.888, 17.126], [9.322, 4.446, 19.047], [9.188, 0.162, 23.105], [5.598, 0.638, 17.922], [7.435, 6.819, 22.608], [2.122, 4.56, 19.258], [0.371, 5.797, 18.946], [7.908, 8.309, 18.99], [4.245, 1.164, 16.999], [8.898, 3.772, 15.482], [7.525, 4.501, 14.946], [4.961, 2.76, 16.317], [9.226, 9.474, 19.704], [3.238, 7.352, 15.803], [3.387, 3.682, 16.477], [0.101, 8.547, 19.076], [8.808, 2.169, 14.695], [3.371, 4.504, 14.911], [1.874, 8.618, 15.826], [5.162, 5.344, 16.986], [8.815, 3.745, 17.199], [3.505, 6.022, 12.26], [1.857, 9.461, 17.254], [4.95, 6.97, 16.309], [2.534, 2.287, 16.463], [5.559, 4.666, 14.73], [0.935, 10.071, 12.808], [3.202, 0.926, 18.628], [5.895, 8.183, 20.582], [1.532, 9.669, 14.595], [10.368, 4.615, 15.065]]}, "structure_after_r2SCAN": {"cell_angstrom": [10.5, 10.5, 30.0], "elements": "O O Si Si Si Si O Si O O O Si O O O O O O O O Si Si Si Si O O O O O O O Si O O O O O O Si O Si O O O Si Si Si Si O O Si Si Si O O O Si O O O O O O Si Si Si O O O O O O Hf O O O Hf O Hf O O Hf Hf O Hf O O O O Hf O Hf Hf O O O O O O O O O O O O O O O O Hf O O Hf Hf O Hf O O O O Hf Hf Hf O Hf Hf Hf Hf O O O O O O Hf O O O O Hf Hf O O Hf O O V V O O V O V O O O V O O O O V O Mg Mg O O O O", "tags": "0100001111100111010100100100001000100110110110111110111110110001001100001121112222212221222111221122212121111112122221121212122112112221121121211111111111111111111111111", "positions_angstrom": [[1.488, 1.186, 7.164], [3.634, 1.505, 10.029], [5.208, 3.607, 6.508], [2.001, 6.512, 8.729], [0.108, 1.765, 7.859], [2.524, 10.424, 6.938], [10.1, 3.167, 11.442], [8.354, 1.358, 13.296], [3.189, 3.272, 11.848], [3.856, 0.588, 12.456], [7.271, 2.215, 12.392], [10.142, 4.735, 8.159], [2.964, 9.984, 8.457], [9.174, 8.046, 10.237], [4.627, 9.591, 10.461], [7.694, 10.422, 13.675], [0.076, 7.246, 5.365], [8.427, 8.025, 12.703], [6.92, 10.474, 6.377], [5.693, 9.008, 12.804], [5.449, 0.636, 6.711], [6.545, 5.991, 6.65], [4.057, 4.662, 11.687], [3.738, 6.014, 6.373], [5.057, 3.62, 8.125], [6.515, 3.678, 10.194], [7.717, 6.801, 5.894], [5.443, 2.107, 6.031], [2.614, 6.814, 5.541], [1.752, 9.341, 6.006], [2.15, 7.003, 10.286], [5.653, 4.68, 9.188], [9.348, 0.839, 7.349], [1.266, 7.563, 7.733], [7.428, 9.84, 11.11], [9.539, 5.99, 7.338], [3.376, 6.123, 7.958], [3.074, 8.573, 12.34], [9.397, 4.573, 11.054], [9.103, 8.836, 6.48], [4.34, 9.539, 12.059], [0.405, 1.991, 9.417], [10.342, 3.314, 7.378], [9.755, 1.003, 12.541], [6.818, 3.652, 11.783], [9.23, 7.217, 6.294], [3.051, 1.683, 11.515], [7.303, 9.247, 12.608], [4.479, 5.109, 10.192], [9.155, 4.563, 9.453], [10.435, 1.59, 10.954], [4.172, 0.146, 9.336], [2.231, 7.178, 11.964], [8.032, 4.676, 11.948], [10.063, 5.966, 11.548], [0.593, 8.284, 11.964], [9.677, 7.536, 11.683], [7.96, 9.428, 8.574], [1.483, 1.177, 11.606], [9.741, 0.158, 10.305], [6.523, 4.466, 6.082], [3.907, 4.44, 5.945], [3.986, 0.092, 6.191], [8.603, 9.549, 10.032], [1.427, 7.761, 6.116], [8.323, 10.082, 7.147], [5.454, 4.242, 12.563], [1.468, 6.52, 13.307], [5.176, 6.732, 6.183], [1.083, 5.178, 8.769], [6.45, 5.825, 8.301], [5.37, 0.556, 8.33], [6.969, 1.778, 20.348], [3.616, 9.152, 19.04], [7.033, 4.539, 22.643], [7.404, 0.339, 18.981], [5.661, 9.554, 18.702], [1.952, 3.221, 20.514], [7.034, 8.32, 24.022], [0.038, 7.073, 22.44], [3.534, 4.545, 22.652], [5.284, 5.656, 22.926], [3.532, 8.323, 24.028], [8.829, 5.911, 20.75], [5.284, 0.412, 22.934], [0.034, 4.544, 22.652], [8.783, 1.774, 24.414], [5.209, 0.696, 20.728], [1.783, 1.779, 24.422], [3.533, 3.075, 24.046], [5.284, 1.776, 24.412], [0.037, 7.261, 20.36], [7.108, 7.109, 20.326], [3.48, 3.642, 18.466], [1.784, 9.471, 24.459], [1.784, 4.224, 24.465], [5.435, 6.796, 14.744], [-0.19, 0.593, 19.014], [8.78, 4.219, 24.464], [0.036, 9.798, 22.642], [3.526, 1.826, 22.459], [0.394, 7.474, 15.753], [1.782, 7.029, 24.405], [8.795, 8.558, 20.896], [7.032, 1.821, 22.457], [3.772, 0.141, 15.801], [8.539, 3.097, 20.15], [5.311, 5.91, 20.756], [1.707, 8.451, 20.494], [1.261, 5.779, 15.046], [0.149, 3.476, 18.859], [3.522, 7.074, 22.442], [0.054, 2.065, 20.309], [0.036, 8.321, 24.027], [5.286, 9.467, 24.454], [1.784, 0.417, 22.94], [7.034, 9.794, 22.636], [7.046, 5.619, 18.836], [3.468, 6.183, 18.986], [3.532, 9.798, 22.642], [1.637, 9.954, 19.084], [0.033, 3.074, 24.046], [5.107, 4.921, 18.932], [8.785, 7.024, 24.394], [3.54, 2.034, 20.127], [8.784, 5.655, 22.926], [1.783, 5.661, 22.931], [3.581, 7.58, 20.379], [5.43, 8.28, 17.104], [5.287, 4.221, 24.465], [5.486, 3.149, 19.919], [1.807, 0.713, 20.773], [5.282, 7.027, 24.392], [0.035, 1.826, 22.459], [7.034, 3.072, 24.042], [1.656, 5.928, 20.804], [8.807, 0.62, 20.885], [8.782, 9.464, 24.452], [1.852, 5.01, 16.979], [8.944, 4.645, 18.9], [8.785, 0.411, 22.935], [5.225, 0.856, 17.871], [7.032, 7.068, 22.438], [1.75, 4.757, 19.095], [-0.004, 5.99, 18.78], [7.551, 8.483, 18.828], [3.901, 1.305, 16.863], [8.642, 3.821, 15.364], [7.257, 4.495, 14.794], [4.65, 2.869, 16.17], [8.848, 9.701, 19.552], [2.982, 7.457, 15.712], [3.083, 3.793, 16.382], [-0.289, 8.739, 18.911], [8.674, 2.192, 14.669], [3.102, 4.598, 14.824], [1.6, 8.679, 15.714], [4.859, 5.449, 16.854], [8.513, 3.868, 17.073], [3.471, 6.008, 12.255], [1.515, 9.562, 17.117], [4.683, 7.069, 16.156], [2.221, 2.398, 16.33], [5.295, 4.72, 14.643], [0.816, 10.079, 12.673], [2.807, 1.103, 18.475], [5.511, 8.391, 20.408], [1.365, 9.718, 14.462], [10.077, 4.683, 14.909]]}, "run_times": ["melt and quench of 2 cells with the learned potential PET-MAD, 64 runs (169 atoms): 4,422 to 5,879 s each on 4 vCPUs (AMD EPYC).", "r²SCAN relaxation, 128 runs (169 atoms): 109 to 1,428 s each on 16 vCPUs (AMD EPYC, Intel Xeon).", "HSE06 single point, 4 runs (169 atoms): 686 to 1,022 s each on 16 vCPUs (AMD EPYC)."]}